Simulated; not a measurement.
{"material": "amorphous Hf₆₀La₂₆Ti₁₄ oxide", "family": "amorphous high-κ oxides", "design": {"base": "Hf", "second": "Ti", "second_percent": 14, "third": "La", "third_percent": 26, "fourth": null, "fourth_percent": 0, "nitrogen": 0}, "nominal_atomic_percent": {"Hf": 20.91, "La": 9.06, "O": 65.16, "Ti": 4.88}, "method": "One cell of this glass, which learned potentials quenched from the melt and DFT then relaxed. One cell's values scatter about the glass's. Springs kept the hot anions from pairing. So fast a quench leaves more disorder than a real glass has, and the composition may really crystallise or unmix. VASP then calculated the cells in r²SCAN+rVV10 at one k-point, without spin. A cell counts as relaxed if no force is over 0.15 eV/Å. A learned potential proposes how the ions follow a strain or a field, and directions in which it slides are pinned. That can leave one cell's modulus a fifth too high. The moduli are Voigt's averages, an upper bound. Neighbours are counted within 1.32 times the cation's usual distance to its three nearest anions, and their means are over the cations. The mean bond length averages each kind of bond's median. The formation energy is from the elements' crystals and molecules, whose runs had their own cutoff and k-meshes, with no correction. The electrons' responses are plain r²SCAN's. The spectrum is of independent electrons on a finer mesh, with the empty bands raised by HSE06's shift. Tauc's line is fitted where α is 30,000 to 200,000 per cm, and no gap is given where it ends well below the cells' lowest transitions. The index is at 633 nm, from ε∞ in a finite field, with that spectrum's dispersion.", "check_against_measurements": {"summary": "Against measurements on dense films and bulk glasses of oxides and oxynitrides, this method's mean error, and its root-mean-square error in a change, were: density 1% low and 5% (45 cases); Young's modulus 18% low and 21% (29 cases); index 1% high and 3% (34 cases); dielectric constant κ 3% low and 37% (76 cases); Tauc gap 13% low and 23% (31 cases, and 1 with no value). Over amorphous materials of all sorts, they were 1% high and 2% for 50 bond lengths, and 1% high and 13% for 53 coordination numbers. No formation energy or thermal conductivity was compared.", "properties": {"density": {"bar": "met", "least_change_taken_as_resolved": "12%"}, "Young's modulus": {"bar": "missed, with an error in a change of 21% (23% among films), against a bar of 11% and 64% for predicting no change", "least_change_taken_as_resolved": "26%"}, "refractive index": {"bar": "missed, with an error in a change of 4.1% among films, against a bar of 3.5% and 19% for predicting no change", "least_change_taken_as_resolved": "7%"}, "dielectric constant κ": {"bar": "missed, with an error in a change of 37% (45% among films), against a bar of 15% and 90% for predicting no change", "least_change_taken_as_resolved": "57%"}, "Tauc gap": {"bar": "missed, with an error in a change of 23%, against a bar of 9% and 39% for predicting no change", "least_change_taken_as_resolved": "26%"}, "mean bond length": {"bar": "missed, with an error in a change of 2.7% among films, against a bar of 2% and 22% for predicting no change", "least_change_taken_as_resolved": "4%"}, "mean coordination number": {"bar": "missed, with an error in a change of 13% (15% among films), against a bar of 10% and 69% for predicting no change", "least_change_taken_as_resolved": "17%"}}}, "atoms_in_the_cell": {"Hf": 21, "La": 8, "O": 64, "Ti": 5}, "density_g_per_cm3": 7.887, "youngs_modulus_gpa": 139.154, "mean_coordination": 6.5, "mean_bond_length_angstrom": 2.192, "formation_energy_ev_per_atom": -3.687, "static_dielectric_constant": 19.768, "refractive_index": 2.118, "tauc_gap_ev": 4.577, "bulk_modulus_gpa": 110.25, "shear_modulus_gpa": 53.951, "electronic_dielectric_constant": 4.34, "hse06_gap_between_levels_at_gamma_ev": 4.628, "failures": [], "structure_from_the_learned_potential": {"cubic_cell_side_angstrom": 10.948, "positions_angstrom": {"Hf": [[2.725, 0.391, 5.69], [5.46, 6.524, 2.968], [1.462, 1.699, 2.882], [9.735, 3.07, 0.488], [3.341, 10.849, 9.0], [8.485, 10.87, 9.536], [5.794, 0.014, 6.09], [7.204, 2.706, 8.42], [5.511, 2.873, 4.884], [3.827, 3.864, 2.19], [8.102, 5.154, 5.529], [10.503, 7.194, 6.032], [0.702, 9.537, 7.633], [4.073, 5.723, 5.95], [4.004, 9.259, 3.677], [2.045, 6.462, 3.321], [7.356, 8.259, 0.318], [0.078, 6.762, 10.904], [7.234, 3.775, 2.424], [5.14, 5.365, 10.422], [7.757, 9.014, 4.464]], "La": [[3.387, 8.503, 0.481], [10.377, 4.461, 8.4], [9.054, 1.596, 5.713], [6.87, 7.456, 7.776], [9.455, 6.564, 2.727], [5.434, 0.829, 0.675], [8.814, 0.123, 2.235], [2.741, 2.974, 7.652]], "O": [[7.786, 9.01, 9.348], [1.268, 3.068, 9.468], [6.875, 9.297, 6.361], [4.533, 10.09, 1.984], [4.77, 4.685, 3.977], [8.786, 3.127, 9.634], [0.342, 7.676, 4.135], [6.78, 1.114, 9.534], [9.928, 8.856, 6.842], [4.256, 0.619, 7.347], [9.804, 9.921, 4.133], [10.747, 2.348, 3.961], [7.399, 10.31, 0.534], [6.29, 5.753, 6.086], [9.744, 0.69, 0.093], [6.56, 6.711, 9.962], [9.136, 6.133, 7.166], [3.669, 1.789, 9.741], [3.879, 7.125, 4.322], [4.303, 7.219, 7.314], [2.733, 5.29, 7.564], [7.363, 0.12, 4.497], [2.345, 10.868, 3.685], [9.145, 7.311, 0.355], [1.946, 0.259, 10.625], [3.139, 1.939, 1.679], [10.558, 10.045, 9.31], [4.661, 10.007, 10.179], [0.637, 2.396, 1.08], [2.391, 9.002, 8.834], [5.849, 4.032, 9.139], [8.154, 8.642, 2.424], [7.927, 2.185, 1.385], [10.446, 4.827, 10.702], [0.487, 3.381, 6.582], [8.626, 7.261, 4.965], [7.52, 3.334, 4.438], [8.765, 0.936, 7.819], [1.072, 10.052, 5.573], [1.994, 5.391, 5.078], [7.294, 5.689, 3.398], [0.836, 8.702, 0.365], [5.628, 7.566, 1.243], [9.104, 4.339, 1.926], [10.196, 5.095, 4.796], [2.305, 8.488, 2.841], [3.623, 6.645, 9.93], [6.543, 1.878, 6.516], [1.967, 3.855, 3.069], [4.651, 1.103, 4.769], [0.742, 6.293, 1.785], [8.438, 3.647, 6.924], [2.162, 2.204, 5.061], [4.102, 9.772, 5.585], [5.931, 8.388, 3.842], [3.455, 4.008, 0.171], [0.336, 10.806, 2.168], [5.492, 2.607, 2.713], [0.862, 6.541, 9.132], [1.334, 7.672, 6.903], [1.744, 0.419, 7.583], [4.458, 3.74, 6.327], [5.808, 4.82, 1.346], [3.57, 6.015, 2.029]], "Ti": [[2.287, 2.494, 10.834], [0.77, 3.841, 4.865], [0.39, 10.443, 0.069], [0.663, 9.603, 3.792], [2.65, 6.987, 8.305]]}}, "structure_relaxed_by_dft": {"cubic_cell_side_angstrom": 10.883, "positions_angstrom": {"Hf": [[2.715, 0.394, 5.673], [5.435, 6.5, 2.973], [1.472, 1.674, 2.883], [9.682, 3.038, 0.471], [3.352, 10.784, 8.947], [8.431, 10.819, 9.491], [5.771, 0.004, 6.069], [7.138, 2.69, 8.344], [5.472, 2.823, 4.828], [3.798, 3.859, 2.166], [8.05, 5.121, 5.48], [10.482, 7.103, 6.021], [0.705, 9.477, 7.594], [4.053, 5.686, 5.919], [3.991, 9.222, 3.683], [2.025, 6.417, 3.289], [7.294, 8.219, 0.33], [0.061, 6.717, 10.782], [7.189, 3.763, 2.389], [5.049, 5.332, 10.347], [7.747, 8.957, 4.47]], "La": [[3.339, 8.477, 0.481], [10.309, 4.39, 8.33], [9.03, 1.597, 5.665], [6.887, 7.396, 7.751], [9.418, 6.532, 2.707], [5.415, 0.855, 0.681], [8.766, 0.133, 2.244], [2.765, 2.952, 7.646]], "O": [[7.758, 8.951, 9.298], [1.22, 2.975, 9.422], [6.865, 9.24, 6.35], [4.511, 10.046, 1.977], [4.729, 4.654, 3.949], [8.694, 3.119, 9.582], [0.344, 7.62, 4.123], [6.706, 1.099, 9.452], [9.875, 8.757, 6.83], [4.234, 0.677, 7.299], [9.739, 9.841, 4.123], [10.672, 2.321, 3.92], [7.388, 10.27, 0.526], [6.233, 5.716, 6.021], [9.701, 0.728, 0.09], [6.472, 6.685, 9.919], [9.046, 6.081, 7.13], [3.676, 1.773, 9.704], [3.846, 7.088, 4.306], [4.287, 7.18, 7.296], [2.715, 5.257, 7.528], [7.33, 0.127, 4.473], [2.351, 10.786, 3.679], [9.072, 7.236, 0.342], [1.976, 0.243, 10.588], [3.129, 1.928, 1.684], [10.494, 10.007, 9.26], [4.677, 9.92, 10.096], [0.642, 2.369, 1.096], [2.373, 8.951, 8.814], [5.762, 4.012, 9.052], [8.094, 8.588, 2.405], [7.85, 2.164, 1.354], [10.423, 4.775, 10.623], [0.49, 3.302, 6.53], [8.602, 7.201, 4.945], [7.473, 3.305, 4.396], [8.713, 0.952, 7.775], [1.023, 10.051, 5.548], [1.956, 5.368, 5.069], [7.259, 5.66, 3.372], [0.809, 8.65, 0.357], [5.572, 7.545, 1.266], [9.056, 4.316, 1.899], [10.135, 5.055, 4.771], [2.289, 8.448, 2.829], [3.51, 6.601, 9.899], [6.494, 1.874, 6.462], [1.942, 3.872, 3.043], [4.645, 1.021, 4.694], [0.743, 6.278, 1.743], [8.381, 3.617, 6.878], [2.198, 2.204, 4.979], [4.065, 9.69, 5.618], [5.906, 8.348, 3.864], [3.399, 3.988, 0.149], [0.348, 10.732, 2.17], [5.449, 2.593, 2.688], [0.739, 6.546, 8.95], [1.406, 7.679, 6.793], [1.748, 0.421, 7.563], [4.42, 3.7, 6.267], [5.757, 4.785, 1.311], [3.557, 5.99, 2.005]], "Ti": [[2.258, 2.447, 10.785], [0.78, 3.818, 4.827], [0.392, 10.396, 0.073], [0.672, 9.539, 3.769], [2.632, 6.974, 8.232]]}}, "run_times": ["melt and quench on the learned potential PET-MAD-S 1.6 (with VASP's single points, to correct its pressure), 6 runs (98 to 103 atoms): 4,089 to 4,927 s each on 4 vCPUs (Intel Xeon).", "r²SCAN+rVV10 relaxation in VASP, 6 runs (98 to 103 atoms): 682 to 13,172 s each on 16 vCPUs (AMD EPYC, Intel Xeon).", "r²SCAN response to a field in VASP, 4 runs (98 to 103 atoms): 2,029 to 3,817 s each on 16 vCPUs (AMD EPYC, Intel Xeon).", "r²SCAN+rVV10 force constants in VASP, 4 runs (98 to 103 atoms): 1,199 to 1,905 s each on 16 vCPUs (AMD EPYC, Intel Xeon).", "r²SCAN+rVV10 elastic constants in VASP, 6 runs (98 to 103 atoms): 1,280 to 4,667 s each on 16 vCPUs (AMD EPYC, Intel Xeon).", "HSE06 levels in VASP, 4 runs (98 to 103 atoms): 344 to 470 s each on 16 vCPUs (AMD EPYC, Intel Xeon).", "r²SCAN optical spectrum in VASP, 4 runs (98 to 103 atoms): 950 to 1,236 s each on 16 vCPUs (AMD EPYC)."]}